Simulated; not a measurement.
{"formula": "NaZnRhF6", "space_group": "P-31c", "property": "refractive index and optical absorption", "method": {"name": "r²SCAN by independent particles, moved to HSE06's gap, without excitons, local fields, phonons or spin–orbit coupling", "program": "dft", "known_error": "In our tests on 54 crystals with direct gaps over 1.2 eV, it missed the refractive index measured below the gap by 3% on average, while Abbe numbers were about a quarter too high, and absorption near the edge was often only half the measured."}, "notes": ["If this gap lies between the filled and the empty d levels of Rh, excitations within that shell can absorb light far below it.", "The onsets share the error of HSE06's gap. In our tests on 13 compounds of Ru, Rh or Os without moments, to which it gave under 2.3 eV, HSE06's gap was always wider than the measured one, by 0.35 eV on average.", "Coordinates of k are in the reciprocal axes of the conventional cell.", "The remaining notes are on the crystal's structure and ground state.", "In our tests on compounds of Rh, Ir, Pd, Pt or Au with oxygen or a halogen, the gap in r²SCAN was typically 30 to 50% narrower than HSE06's, which may itself be too wide."], "caution": "Some of these results are doubtful; see the notes after them.", "values": {"refractive_index_at_long_wavelengths": 1.55, "electronic_permittivity": 2.4, "refractive_index_at_589_nm": 1.56, "refractive_index_at_589_nm_by_polarisation": {"across c": 1.58, "along c": 1.53}, "birefringence_at_long_wavelengths": 0.052, "birefringence_at_589_nm": 0.056, "abbe_number": 55, "onset_of_direct_absorption_at_1_per_μm_eV": 4.75, "onset_above_band_gap_eV": 0.05, "onset_of_direct_absorption_at_10_per_μm_eV": 6.92, "direct_absorption_at_589_nm_per_μm": 0, "efficiency_of_an_ideal_solar_cell_0.5_μm_thick_by_direct_absorption_percent": 0.0}, "structure": {"cell": {"a": 5.289, "c": 9.59}, "sites": [["Na", "2b", 0, 0, 0], ["Zn", "2c", "1/3", "2/3", 0.25], ["Rh", "2d", "2/3", "1/3", 0.25], ["F", "12i", 0.0077, 0.3582, 0.6394]], "relaxed_in": "r²SCAN", "starting_structure": "a calculated one from the Alexandria database"}, "ground_state": {"method": "r²SCAN", "program": "dft", "energy_above_hull_meV_per_atom": 0, "magnetic_order": "none"}, "notes_on_the_results": {"notes": ["Every transition is moved up by 1.92 eV, which makes the least direct gap 4.71 eV, as in HSE06. That is also its band gap.", "The transition across r²SCAN's least direct gap, at a point near k = (0.46, 0.04, 0.27), is forbidden or nearly so: its Kane energy 2|p|²/m is under 0.01 eV. No transition at that point up to 3.0 eV higher has a mean Kane energy of 1 eV.", "The polarisations' onsets lie close together: their spread, from where one reaches 1 per μm to where all do, is 0.04 eV.", "Up to 12 eV, the mean ε₂, smoothed by 0.1 eV, has 5 peaks, of which the lowest in energy and the most prominent are 0.22 at 4.9 eV, 0.72 at 7.0 eV, 7.7 at 8.8 eV and 1.9 at 9.9 eV.", "Spin–orbit coupling, which is left out, narrows the band gap by 0.08 eV, and may move the onsets by as much."]}, "run_times": {"this_property": ["HSE06 single point with band energies (18 atoms, 48 k-points, bands at 7 k-points): 58 s on 16 vCPUs (Intel Xeon).", "r²SCAN single point with independent-particle optics (18 atoms, 75 k-points, 142 bands, k·p interpolation between the k-points): 42 s on 4 vCPUs (Intel Xeon).", "r²SCAN single point with independent-particle optics (18 atoms, 75 k-points, 1 k-point for the optics, 38 empty bands): 20 s on 4 vCPUs (Intel Xeon).", "Together these used 20 vCPU-minutes."]}}